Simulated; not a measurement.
{"formula": "Li5CoF8", "space_group": "Cmmm", "property": "orbital make-up of the electronic states", "method": {"name": "r²SCAN+U (U = 2.3 eV on Co), with Löwdin's projections of the states", "program": "our DFT code", "known_error": "In our tests on eleven compounds of Cr to Ni, VASP's U, which acts on other orbitals than our DFT code's, gave the d states 1 to 9 points more of the valence edge, in one made the lowest empty state another band's, and moved the d states' centre up by up to 0.4 eV and the anion's p down by up to 0.6 in the five where those were compared, while another choice of orbitals often changes a share by 10 to 60% of itself."}, "notes": ["Our DFT code projects the states on free atoms' orbitals, made orthogonal by Löwdin's method, and our own script averages over energy, so counts and shares are approximate.", "A shell's centre is the mean energy of the middle 80% of its filled states, over all its element's atoms, and its marks are the means around their 10% and 90% points. Its count includes its share of the bonds, so a formally empty shell has one too.", "What a shell has below the lowest energy that is counted, as in the 2s bands of N, O and F, is left out, so its count can be short.", "Energies are from the valence-band top, and states are counted down to −12 eV. A shell may have gaps between its marks, so its centre is a mean and needn't be a level. Weight in a distant band can pull a mark far out, and the centre too.", "The U lowers the filled states of the shell that it acts on and raises the empty ones, so these figures depend on its size.", "The shares of the highest filled and the lowest empty state are means over any states that are degenerate with them. Those within 0.3 eV can differ, since a flatter band nearby can outweigh that state.", "The rest of the states lies in shells that aren't named, such as most elements' outer s, or in no orbital, as between the atoms. Most metals' empty p shells aren't projected on, so their neighbours' counts and shares take in part of that weight.", "The remaining notes are on the crystal's structure and ground state.", "In a compound of low-spin Fe, Co or Ni without moments, the gap in r²SCAN+U can be too wide as well as too narrow."], "values": {"filled_shells": {"Co 3d": {"electrons_per_atom": 7.0, "centre_eV": -1.67, "lower_mark_eV": -4.5, "upper_mark_eV": -0.1}, "F 2p": {"electrons_per_atom": 5.7, "centre_eV": -2.48, "lower_mark_eV": -4.3, "upper_mark_eV": -1.1}}, "shares_within_0.3_eV_of_the_valence_band_top_percent": {"Co 3d": 64, "F 2p": 35, "the rest": 1}, "shares_within_0.3_eV_of_the_conduction_band_bottom_percent": {"Co 3d": 72, "F 2p": 25, "the rest": 3}, "shares_of_the_highest_filled_state_percent": {"Co 3d": 59, "F 2p": 40, "the rest": 1}, "shares_of_the_lowest_empty_state_percent": {"Co 3d": 73, "F 2p": 24, "the rest": 3}}, "structure": {"cell": {"a": 5.677, "b": 8.097, "c": 5.759}, "sites": [["Li", "2a", 0, 0, 0], ["Li", "8m", 0.25, 0.25, 0.2304], ["Co", "2d", 0, 0, 0.5], ["F", "4i", 0, 0.2364, 0], ["F", "4j", 0, 0.2274, 0.5], ["F", "8o", 0.2229, 0, 0.2688]], "relaxed_in": "r²SCAN+U (U = 2.3 eV on Co)", "starting_structure": "a calculated one, made by putting other elements into a structure from the Materials Project or the Crystallography Open Database and relaxing it with the learned potential PET-OMat"}, "ground_state": {"method": "r²SCAN+U", "program": "our DFT code", "energy_above_hull_meV_per_atom": 30, "magnetic_order": "none"}, "run_times": {"this_property": ["Our DFT code, r²SCAN+U single point with density of states (14 atoms, 180 k-points, 1,440-point k-mesh for the density of states): 16 s on 16 vCPUs (Intel Xeon)."]}}